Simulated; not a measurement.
{"formula": "K3LaU2S6", "space_group": "C2/m", "property": "magnetic ground state among collinear orders", "method": {"name": "r²SCAN+rVV10", "program": "dft", "known_error": "On compounds of Ce, Yb and the actinides in our tests, it told rightly whether a magnet has a net moment or is an antiferromagnet in 29 of 41, and gave moments to 30 of 43 that have no magnetic order. Its competing phases and elements may have used any of our builds. Put on one zero, their energies agreed within 0.13 meV per atom in nine of ten, but about one magnetic run in fifty ended in another state."}, "notes": ["The moments are spins alone, and a site's is that within a sphere whose radius is about 0.4 of its atom's shortest bond.", "The values with spin–orbit coupling rest on a further run, with no atom moved and the spins started along c. All the others leave it out. A small change in an actinide's spin doesn't show that the coupling matters little.", "A partly filled 5f shell has several states in r²SCAN, and a calculation can end in one that is up to 0.1 eV per atom above the lowest, with another gap and another ranking of the magnetic orders.", "The moments on uranium are the spins alone, without the orbital moment, which opposes the spin and is usually as large or larger. The real moments on uranium, and their order, may be quite different, or they may vanish.", "r²SCAN puts the filled 5f levels of uranium too high and the empty ones too low, so the real gap may be much wider than r²SCAN's.", "With spin–orbit coupling a gap in r²SCAN+rVV10 is usually too narrow, so it needn't be nearer the real one than the gap without."], "caution": "Some of these results are doubtful; see the notes after them.", "structure": {"cell": {"a": 7.252, "b": 12.555, "c": 7.659, "beta": 108.38}, "sites": [["K", "2a", 0, 0, 0], ["K", "4g", 0, 0.3346, 0], ["La", "2d", 0, 0.5, 0.5], ["U", "4h", 0, 0.1668, 0.5], ["S", "4i", 0.2297, 0, 0.7103], ["S", "8j", 0.2405, 0.3297, 0.7098]], "relaxed_in": "r²SCAN+rVV10", "starting_structure": "a calculated one from the Alexandria database"}, "values": {"magnetic_order": "ferromagnetic", "kind_of_order_is_decided_in_this_method": false, "net_moment_μB_per_formula_unit": 6.0, "magnetisation_T": 0.21, "site_moments_μB": {"La": 0.06, "U": 2.56}, "with_spin_orbit": {"sizes_of_spin_moments_μB": {"U": 2.42}, "net_spin_moment_μB_per_formula_unit": 5.77}, "without_it_on_the_same_k_points": {"sizes_of_spin_moments_μB": {"U": 2.56}, "net_spin_moment_μB_per_formula_unit": 6.0}, "list_of_orders": [{"order": "spins opposed in 1/3 of the U–U pairs at 4.19 Å and all at 7.66 Å", "energy_meV_per_magnetic_atom": -166}, {"order": "spins opposed in 2/3 of the U–U pairs at 4.19 Å and all at 7.66 Å", "energy_meV_per_magnetic_atom": -149}, {"order": "spins opposed in 1/3 of the U–U pairs at 4.19 Å and none at 7.66 Å", "energy_meV_per_magnetic_atom": -146}, {"order": "spins opposed in 2/3 of the U–U pairs at 4.19 Å and none at 7.66 Å", "energy_meV_per_magnetic_atom": -130}, {"order": "parallel spins", "energy_meV_per_magnetic_atom": 0}, {"order": "spins opposed in all of the U–U pairs at 4.19 Å and none at 7.66 Å", "energy_meV_per_magnetic_atom": 43}]}, "ground_state": {"method": "r²SCAN+rVV10", "program": "dft", "energy_above_hull_meV_per_atom": 2}, "notes_on_the_results": {"notes": ["By their coarse meshes of k-points, the list's energies can be several meV off.", "The magnetic order is undecided, since an order that lay near or below parallel spins in rougher runs has no final run on this structure. The values are for the lowest that has one.", "This is the lowest state found from 13 collinear starts. The list's distances and energies, per U, are from rougher runs with fewer k-points, on the structure to which parallel spins first relaxed. With the two compared states relaxed and with the full k-points, the best other state lies 9.9 meV per U higher. The list leaves out further states, from −147 up.", "Parallel spins gain 11.4 meV per U by a distortion that changes the crystal's symmetry, to which an opposed order led. Much of that gain may come from another filling of the f orbitals, and not from the atoms' moves.", "Another order, which lay 1.3 meV per U below parallel spins in the rougher runs, has no final run on this state's structure. So their lead may be smaller.", "The list's differences are far larger than the final runs', so its states probably have other fillings of the orbitals, and those differences aren't couplings of the spins."]}}